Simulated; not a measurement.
{"formula": "TiCr3Ni12", "space_group": "P4/mmm", "property": "orbital make-up of the electronic states", "method": {"name": "r²SCAN, with Löwdin's projections of the states", "program": "our DFT code", "known_error": "In our tests on 61 crystals, our DFT code and VASP agreed within 0.05 eV on a centre and 1 point on a share nine times in ten, but another choice of orbitals often changes a share by 10 to 60% of itself, and typically moves a centre by 0.1 eV, or by 0.3 for an early metal's d and 0.7 for a metal's p."}, "notes": ["Our DFT code projects the states on free atoms' orbitals, made orthogonal by Löwdin's method, and our own script averages over energy, so counts and shares are approximate.", "A shell's centre is the mean energy of the middle 80% of its filled states, over all its element's atoms, and its marks are the means around their 10% and 90% points. Its count includes its share of the bonds, so a formally empty shell has one too.", "Energies are from the Fermi level, and states are counted down to −12 eV, or −17 for Ti 3d and Cr 3d. A shell may have gaps between its marks, so its centre is a mean and needn't be a level. Weight in a distant band can pull a mark far out, and the centre too.", "Densities of states are of both spins, and are converged to about 5%, except beside narrow peaks and in dips. Those at the Fermi level are averaged over about 0.1 eV, so beside a steep edge they take in its tail.", "The rest of the states lies in shells that aren't named, such as most elements' outer s, or in no orbital, as between the atoms. Most metals' empty p shells aren't projected on, so their neighbours' counts and shares take in part of that weight.", "The remaining notes are on the crystal's structure and ground state.", "r²SCAN puts the magnetic metals Cr, Fe and Co too low in energy beside many of their compounds, so one that has been made can seem unstable, most of all where that element is among its competing phases.", "r²SCAN can give a metal moments that are too large, or that the real one lacks, and can choose the wrong order."], "caution": "The crystal's structure or ground state is in some doubt; see the notes after the results.", "structure": {"cell": {"a": 3.54, "c": 14.161}, "sites": [["Ti", "1a", 0, 0, 0], ["Cr", "1b", 0, 0, 0.5], ["Cr", "2g", 0, 0, 0.2528], ["Ni", "1c", 0.5, 0.5, 0], ["Ni", "1d", 0.5, 0.5, 0.5], ["Ni", "2h", 0.5, 0.5, 0.2509], ["Ni", "4i", 0, 0.5, 0.1267], ["Ni", "4i", 0, 0.5, 0.3754]], "relaxed_in": "r²SCAN", "starting_structure": "a calculated one from the Alexandria database"}, "values": {"filled_shells": {"Ti 3d": {"electrons_per_atom": 3.0, "centre_eV": -2.84, "lower_mark_eV": -4.7, "upper_mark_eV": -0.9}, "Cr 3d": {"electrons_per_atom": 5.1, "centre_eV": -2.41, "lower_mark_eV": -4.6, "upper_mark_eV": -0.4}, "Ni 3d": {"electrons_per_atom": 8.8, "centre_eV": -2.13, "lower_mark_eV": -3.9, "upper_mark_eV": -0.6}}, "states_at_the_fermi_level_per_eV_per_atom": 0.83, "mean_states_per_eV_per_atom_in_ranges_from_the_fermi_level": {"−1.5 to 0 eV": 1.73, "−0.3 to 0 eV": 1.27, "0 to 0.3 eV": 0.75, "0 to 1.5 eV": 0.79}, "shares_at_the_fermi_level_percent": {"Ni 3d": 67, "Cr 3d": 26, "Ti 3d": 2, "the rest": 6}, "states_at_the_fermi_level_per_eV_per_atom_of_its_element": {"Ti 3d": 0.2, "Cr 3d": 1.15, "Ni 3d": 0.74}}, "ground_state": {"method": "r²SCAN", "program": "our DFT code", "energy_above_hull_meV_per_atom": 26, "magnetic_order": "ferromagnetic", "kind_of_order_is_decided_in_this_method": false}, "notes_on_the_results": {"notes": ["Within 1.5 eV of the Fermi level the density of states, per eV and atom and averaged over about 0.1 eV, is highest (2.55) at −1.45 eV. Within 1.5 eV of the Fermi level it is lowest (0.42) at +0.50 eV.", "The remaining notes are on the crystal's structure and ground state.", "The magnetic order is undecided, since the lowest states are too close to rank with confidence."]}, "run_times": {"this_property": ["Our DFT code, r²SCAN single point with density of states (16 atoms, 300 k-points, 1,805-point k-mesh for the density of states, spin-polarised): 79 s on 16 vCPUs (AMD EPYC)."]}}